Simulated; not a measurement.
{"formula": "HoAlO3", "space_group": "Pnma", "property": "relaxed structure and formation energy", "method": {"name": "r²SCAN", "program": "our DFT code", "known_error": "On compounds of trivalent lanthanides with 4f in the core in our tests, it missed measured volumes by 1.5% and five formation enthalpies by 0.1 eV per atom on average. Its competing phases and elements may have used any of our builds. Put on one zero, their energies agreed within 0.13 meV per atom in nine of ten, but about one magnetic run in fifty ended in another state."}, "notes": ["A learned potential took the relaxation's first steps, and DFT finished it. No distortion of lower symmetry was looked for, except any that an order of spins or orbitals brings, so the crystal may be unstable against one.", "The hull is built from a list of measured and predicted phases of these elements, in the same method. Most of those were relaxed by a learned potential and then loosely by DFT, which in a few left the potential's cell as it was.", "A label such as O1 counts that element's sites, in the structure's order.", "The formation energy is relative to hcp Ho (taken without spin, though weak 5d moments would lower that metal by about 20 meV per atom in r²SCAN with 4f frozen), fcc Al and O₂ molecules.", "Ho is calculated as trivalent, with its 4f electrons held in the core, so their moment and levels are left out. Its PAW file is pslibrary's, regenerated with an added f projector that was set by agreement with VASP.", "Holding 4f in the core leaves false steps in formation energy from one lanthanide to the next. In our tests against measurement, and relative to La₂O₃, the sesquioxides in plain r²SCAN are bound too weakly by 0.4 eV for each Pr, 0.25 for Nd and 0.1 for Sm, and too strongly by up to 0.1 for Tb to Er and 0.2 for Tm. Gd's and Lu's, with 4f in the valence, are 0.15 and 0.2 too weak on that scale. The steps are smaller in alloys. The energy above the hull mostly cancels these steps. A frozen 4f shell overstates the lanthanides' contraction. In our r²SCAN tests against measured cells, insulators' volumes were typically 2% too large with Pr or Nd and 1 to 2% too small with Dy to Tm, against 0.5% too large with Y, La or Lu.", "The gap in r²SCAN is usually too narrow, but the 4f levels that are left out, above all Pr's and Tb's, can really lie inside a wide gap, and make the real one narrower still."], "values": {"formation_energy_eV_per_atom": -3.681, "energy_above_hull_meV_per_atom": 0, "band_gap_eV": 6.55, "gap_is_direct": false, "least_direct_gap_eV": 6.6, "density_g_per_cm3": 7.92, "volume_Å3_per_atom": 10.06, "magnetic_order_without_4f_moments": "none", "dimensions_of_bonding": 3, "is_polar": false, "nearest_neighbours_Å": {"Al–O": 1.9, "Ho–O": 2.23}, "neighbours": {"Ho": "8 O at 2.23 to 2.57 Å [1 more O at 2.99 Å]", "Al": "6 O (4 at 1.90 and 2 at 1.92 Å) [AlO₆ octahedron]", "O1": "2 Al at 1.90 Å (151° apart) and 2 Ho at 2.23 and 2.29 Å", "O2": "2 Al at 1.90 and 1.92 Å (151° apart) and 3 Ho (1 at 2.27, 1 at 2.44 and 1 at 2.57 Å)"}, "shortest_distances_of_other_pairs_Å": {"Ho–Al": 2.99, "Ho–Ho": 3.61, "Al–Al": 3.67}, "lowest_mixture_of_other_formulas": [{"formula": "Ho3Al5O12", "space_group": "Ia-3d", "share_of_atoms": 0.8, "formation_energy_eV_per_atom": -3.608, "structure_is_from": "the Materials Project"}, {"formula": "Ho2O3", "space_group": "Ia-3", "share_of_atoms": 0.2, "formation_energy_eV_per_atom": -3.946, "structure_is_from": "the Materials Project"}], "energy_above_that_mixture_meV_per_atom": -6}, "measured": ["Measured at an unlisted temperature: a = 5.322 Å, b = 7.374 Å and c = 5.180 Å (Kristallografiya 37, 1020, 1992; COD 1534540). The relaxed volume is 1.0% smaller. In the measured cell, the relaxed fractional coordinates put every atom within 0.04 Å of its measured place.", "Measured: volume 10.17 Å³/atom (diffraction).", "Measured: volume 10.16 Å³/atom (diffraction)."], "structure": {"cell": {"a": 5.322, "b": 7.346, "c": 5.146}, "sites": [["Ho", "4c", 0.0567, 0.25, 0.4863], ["Al", "4a", 0, 0, 0], ["O", "4c", 0.4764, 0.25, 0.588], ["O", "8d", 0.2048, 0.5463, 0.7044]], "relaxed_in": "r²SCAN", "before_relaxation": {"source": "a measured one from the Crystallography Open Database", "space_group": "Pnma", "cell": {"a": 5.322, "b": 7.374, "c": 5.18}, "sites": [["Ho", "4c", 0.0519, 0.25, 0.4881], ["Al", "4a", 0, 0, 0], ["O", "4c", 0.4793, 0.25, 0.5827], ["O", "8d", 0.2065, 0.5442, 0.7057]]}}, "notes_on_the_results": {"notes": ["Through its 8 O, Ho shares faces with 2 Al, edges with 4 Ho and 4 Al, and corners with 6 Ho and 2 Al. Through its 6 O, Al shares faces with 2 Ho, edges with 4 Ho, and corners with 2 Ho and 6 Al (Al–O–Al 151°).", "Learned potentials relaxed some other structures of this formula and put them higher, and DFT didn't calculate them, so one may still be lower. The nearest are in space groups Imma and R-3c, and are estimated to lie about 30 and 35 meV per atom higher.", "The relaxed crystal is itself among the listed phases, one from the Materials Project, and the Materials Project or the COD lists a sample in its space group.", "No moments survive from a start with parallel spins.", "The band gap is indirect, from Γ to a point near k = (0, 0, 0.2). At their nearest, the two edges' k-points lie 0.24 Å⁻¹ apart. The least direct gap lies at Γ. Here k is in the reciprocal axes of the conventional cell."]}, "run_times": {"relaxation_and_ground_state": ["Our DFT code, r²SCAN single point (20 atoms, 54 k-points, spin-polarised): 4 s on 16 vCPUs (AMD EPYC).", "Our DFT code, r²SCAN single point (20 atoms, 200 k-points): 3 s on one H100 GPU.", "Our DFT code, r²SCAN relaxation (20 atoms, 54 k-points, 5 steps): 11 s on 4 vCPUs (Intel Xeon 6975P-C).", "Our DFT code, r²SCAN single point with band energies, 2 runs (20 atoms, 54 k-points): 9 s (bands at 12 k-points) and 20 s (bands at 80 k-points) on 4 vCPUs (Intel Xeon).", "Together these used 3.7 vCPU-minutes and 3 s of an H100."]}}